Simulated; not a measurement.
{"formula": "Li4FeH6", "space_group": "R-3c", "property": "spin–orbit splittings at the band edges", "method": {"name": "r²SCAN with spin–orbit coupling", "program": "dft", "known_error": "In our tests on 11 semiconductors with no atom heavier than tellurium, r²SCAN's split-off energies were typically 5% under the measured ones (in Carrier and Wei, arXiv:cond-mat/0403409), while its gaps are usually too narrow, and its spin splittings have had only one test against measurement (Sakano et al., arXiv:1205.3005)."}, "notes": ["The bands, and so the gap, were made self-consistent with spin–orbit coupling, with no atom moved.", "The crystal has an inversion, which with time reversal keeps every level twofold, so no band's spins are split.", "The remaining notes are on the crystal's structure and ground state.", "The gap in r²SCAN is typically 20 to 30% too narrow, by our tests."], "values": {"r²SCAN_gap_without_the_coupling_eV": 2.02, "r²SCAN_gap_with_the_coupling_eV": 1.99, "valence_top_at": "Γ", "conduction_bottom_at": "Γ", "valence_spin_splitting_meV": 0, "valence_spin_splitting_coefficient_α_eV_Å": 0, "conduction_spin_splitting_meV": 0, "conduction_spin_splitting_coefficient_α_eV_Å": 0}, "structure": {"cell": {"a": 7.836, "c": 9.512}, "sites": [["Li", "6a", 0, 0, 0.25], ["Li", "18e", 0.3857, 0, 0.25], ["Fe", "6b", 0, 0, 0], ["H", "36f", 0.0371, 0.1822, 0.4027]], "relaxed_in": "r²SCAN", "starting_structure": "a guess, made by putting other elements into another crystal's structure, and relaxing or resizing it with learned potentials"}, "ground_state": {"method": "r²SCAN", "program": "dft", "energy_above_hull_meV_per_atom": 0, "magnetic_order": "none"}, "notes_on_the_results": {"notes": ["Without the coupling, neither edge is a threefold level that lies clear of the other bands, so no split-off energy is given."]}, "run_times": {"this_property": ["r²SCAN+SOC single point with band energies (22 atoms, 54 k-points, with a search for the band edges over many further k-points): 7 s on 16 vCPUs (Intel Xeon)."]}}